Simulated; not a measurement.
{"formula": "SrPdAs", "space_group": "P6_3/mmc", "property": "phonon spectrum", "method": {"name": "harmonic phonons by finite displacements in r²SCAN", "program": "The DFT code for the forces and phonopy 4.13 for the interpolation, with our own scripts for the force constants and sums", "known_error": "In our tests on crystals that r²SCAN makes metals without moments, the entropy at 298 K was typically 2% from the measured one and at worst 13% too low (13 crystals), the highest optical frequency at Γ, without any longitudinal shift, typically 4% and at worst 14% (14), and the zone's boundary wasn't tested."}, "notes": ["The force constants are from frozen waves at 8 distinct wavevectors, on a superlattice that is at least 17 Å across.", "The electrons are smeared by 0.15 eV, which weakens any anomaly that comes from the Fermi surface.", "The sums over the modes are given whether or not the crystal survives to each temperature, and leave out anharmonicity, thermal expansion and the electrons' part.", "The k-points can move a metal's low modes far: in our tests a denser mesh raised one by half in one metal, and made a large imaginary one real in another.", "An instability that the Fermi surface causes between the calculated wavevectors could be missed, as could a weak one to a uniform strain.", "The Debye temperature is that of a Debye spectrum with the same mean frequency, and can lie far from the usual one, which rests on the sound waves.", "The dispersion's lines are in the reciprocal axes of the conventional cell, and run from Γ up to the wave that doubles the primitive cell. A point with * is interpolated, which is least sure for the lowest branches, and can make a real mode imaginary."], "structure": {"cell": {"a": 4.284, "c": 8.954}, "sites": [["Sr", "2a", 0, 0, 0], ["Pd", "2c", "1/3", "2/3", 0.25], ["As", "2d", "1/3", "2/3", 0.75]], "relaxed_in": "r²SCAN", "starting_structure": "a calculated one from the Materials Project"}, "values": {"has_imaginary_modes": false, "highest_frequency_cm-1": 222, "optical_frequencies_at_gamma_cm-1": [62, 62, 84, 84, 85, 88, 104, 104, 109, 117, 137, 221, 221, 222, 222], "frequencies_at_zone_boundary_cm-1": {"A": [38, 38, 38, 38, 64, 64, 90, 90, 97, 97, 97, 97, 134, 134, 222, 222, 222, 222], "M": [67, 69, 69, 73, 77, 84, 90, 93, 109, 114, 115, 126, 132, 143, 195, 198, 219, 221], "L": [68, 68, 74, 74, 77, 77, 92, 92, 114, 114, 117, 117, 138, 138, 196, 196, 220, 220]}, "dispersion_cm-1": {"(ζ, 0, 0)": {"ζ = 0": [0, 0, 0, 62, 62, 84, 84, 85, 88, 104, 104, 109, 117, 137, 221, 221, 222, 222], "ζ = 1/8*": [23, 24, 51, 64, 67, 78, 85, 86, 91, 103, 104, 110, 123, 136, 217, 218, 221, 222], "ζ = 1/4": [45, 47, 69, 73, 80, 83, 88, 90, 97, 100, 106, 115, 131, 132, 209, 210, 220, 222], "ζ = 3/8*": [63, 64, 70, 72, 75, 85, 92, 94, 101, 111, 119, 125, 130, 136, 199, 201, 219, 221], "ζ = 1/2": [67, 69, 69, 73, 77, 84, 90, 93, 109, 114, 115, 126, 132, 143, 195, 198, 219, 221]}, "(ζ, ζ, 0)": {"ζ = 0": [0, 0, 0, 62, 62, 84, 84, 85, 88, 104, 104, 109, 117, 137, 221, 221, 222, 222], "ζ = 1/6*": [50, 52, 67, 74, 79, 86, 91, 93, 100, 104, 111, 117, 129, 135, 204, 206, 220, 222], "ζ = 1/4": [58, 61, 71, 76, 79, 79, 97, 101, 104, 108, 117, 122, 134, 137, 196, 198, 220, 221], "ζ = 1/3*": [56, 57, 74, 74, 84, 84, 96, 96, 109, 112, 117, 117, 136, 136, 198, 198, 221, 221], "ζ = 1/2": [67, 69, 69, 73, 77, 84, 90, 93, 109, 114, 115, 126, 132, 143, 195, 198, 219, 221]}, "(0, 0, ζ)": {"ζ = 0": [0, 0, 0, 62, 62, 84, 84, 85, 88, 104, 104, 109, 117, 137, 221, 221, 222, 222], "ζ = 1/8*": [10, 10, 17, 60, 60, 85, 86, 86, 88, 104, 104, 104, 121, 137, 221, 221, 222, 222], "ζ = 1/4*": [20, 20, 34, 54, 54, 83, 89, 89, 89, 96, 102, 102, 127, 137, 221, 221, 222, 222], "ζ = 3/8*": [29, 29, 46, 46, 50, 76, 90, 92, 93, 93, 100, 100, 131, 136, 221, 221, 222, 222], "ζ = 1/2": [38, 38, 38, 38, 64, 64, 90, 90, 97, 97, 97, 97, 134, 134, 222, 222, 222, 222]}}, "density_of_states": {"bin_width_cm-1": 20, "percent_of_modes": [0, 1, 6, 22, 17, 17, 13, 1, 0, 6, 8, 9]}, "mean_frequency_cm-1": 119, "mean_frequency_by_element_cm-1": {"Sr": 103, "Pd": 111, "As": 144}, "debye_temperature_of_the_mean_frequency_K": 229, "widest_gap_cm-1": 52, "branch_groups": [{"branches": 14, "range_cm-1": [0, 143], "kinetic_energy_percent": {"Sr": 42, "Pd": 35, "As": 22}}, {"branches": 4, "range_cm-1": [195, 222], "kinetic_energy_percent": {"As": 72, "Pd": 27}}], "zero_point_energy_meV_per_atom": 22.2, "vibrational_free_energy_meV_per_atom": {"50 K": 21, "100 K": 15, "200 K": -11, "298 K": -49, "600 K": -209, "1000 K": -482}, "vibrational_entropy_J_per_K_mol_atoms": {"50 K": 6.3, "100 K": 17.2, "200 K": 32.2, "298 K": 41.7, "600 K": 58.8, "1000 K": 71.5}, "isochoric_heat_capacity_J_per_K_mol_atoms": {"50 K": 11.6, "100 K": 19.3, "200 K": 23.2, "298 K": 24.1, "600 K": 24.7, "1000 K": 24.9}, "isochoric_specific_heat_at_298_K_J_per_g_K": 0.269, "mean_on_site_force_constant_N_per_m": {"Sr": 58, "Pd": 96, "As": 111}, "rms_displacement_along_one_axis_at_298_K_Å": {"Sr": 0.102, "Pd": 0.104, "As": 0.106}, "rms_displacement_along_one_axis_at_0_K_Å": {"Sr": 0.045, "Pd": 0.042, "As": 0.045}, "rms_displacement_by_axis_at_298_K_Å": {"Sr": {"c": 0.098, "perpendicular to c": 0.104}, "Pd": {"c": 0.112, "perpendicular to c": 0.099}, "As": {"c": 0.127, "perpendicular to c": 0.093}}}, "ground_state": {"method": "r²SCAN", "program": "dft", "energy_above_hull_meV_per_atom": 0, "magnetic_order": "none"}, "notes_on_the_results": {"notes": ["The zone's boundary is listed only where a wave doubles the cell. The softest mode there has 43% of its kinetic energy on Pd, 29% on As and 28% on Sr, and moves the atoms mostly perpendicular to c."]}, "run_times": {"this_property": ["r²SCAN single point (6 atoms, 864 k-points): 19 s on 4 vCPUs (Intel Xeon).", "r²SCAN single point, 27 runs: from 23 s (6 atoms, 864 k-points) to 2.1 min (24 atoms, 216 k-points) on 16 vCPUs (AMD EPYC), summing to 33 min.", "phonopy, phonon spectrum and thermal properties from given force constants (6 atoms): 2 s on 4 vCPUs (AMD EPYC).", "phonopy, phonon density of states from given force constants (6 atoms): 2 s on 4 vCPUs (AMD EPYC).", "phonopy, phonon dispersion from given force constants (6 atoms): 1 s on 4 vCPUs (AMD EPYC).", "Together these used 8.8 vCPU-hours."]}}